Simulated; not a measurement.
{"film": "Mo", "face": "Mo(110)", "precursor": "Mo(N(CH3)2)4", "co_reactants": ["chd"], "abbreviations": {"chd": "1,3-cyclohexadiene, C6H8"}, "about": "A calculated cycle of thermal atomic layer deposition (ALD), in growth on one face of the film itself, so it says nothing of nucleation on another material. Its values are calculated, and use a measurement only where they say so. The precursor and the process may never have been tried, and volatility wasn't calculated. * marks an adsorbed species, (g) a gas and (s) a solid. Formulas show which atoms are joined, and no multiple bonds.", "caveat": "In rev-vdW-DF2's tests of this slab with Cl, CO and an adatom, a finer k-mesh than the energies' moved an energy of adsorption by up to 0.03 eV (1.5%), a wider cell (where the site was the same) by 0.02 eV (0.8%), and more held layers by 0.02 eV (0.9%), where the percentages are of those energies' mean size. ", "series": ["Thermal ALD on Mo(110) with chd, in which the metal's precursor changes", "Thermal ALD on Mo(110) from Mo(N(CH3)2)4, in which the co-reactant changes", "Thermal ALD from Mo(N(CH3)2)4 and chd, in which the film or its face changes"], "conditions": "Mo(N(CH3)2)4 at 10 Pa for 2 s, then chd at 100 Pa for 10 s, each followed by 5 s in vacuum.", "method": {"slab": "The slab was cut from the crystal at rev-vdW-DF2's lattice (a = 3.149 Å), and is 6.7 Å thick, with its lowest 50% of atoms held.", "dft": "Plane-wave PAW DFT in our DFT code. Each adsorbed fragment and each step was calculated alone on a slab about 11 to 14 Å wide. Learned potentials proposed poses and paths, and rev-vdW-DF2 gave the structures and the adsorbates' harmonic vibrations. r²SCAN+rVV10, optB88-vdW and RPBE are single points on those. optB88-vdW is close kin to rev-vdW-DF2, so their agreement shows little. RPBE has no dispersion, and can leave a molecule unbound on those structures, which acts as a false barrier to its landing, so its kinetics means little for bulky precursors.", "network": "The steps were listed by rule: the loss of each ligand, the scissions of small fragments, chosen transfers of H and of ligands, and the ways to volatile products. A step outside that list may be faster. A metal complex or silane that any of our cycles doses is taken only in the pose in which it lands, even where a step makes it on the face. Some have a form that is lower by 0.2 to about 2 eV, so such a step can be far too slow. A larger ligand breaks down only by the one or two routes that a rough search with the learned potential PET-MAD found easiest, and takes H in one order. That choice matters: for one Ru precursor, adding other cycles' carbon fragments cut the growth 7 to 600 times, and the precursor's own deposition thousands of times.", "rates": "Harmonic transition-state theory, on the adsorbates' own modes less a saddle's lowest, with those under 50 cm⁻¹ raised to that, and ideal gases with their full entropy. There's no tunnelling, and equivalent paths count once. Diffusion and a molecule's landing in its adsorbed state are assumed to have no barrier. An atom joins or leaves a solid, with no barrier, as a bare adatom. On a flat face a lone one usually lies well above the solid, so the last ligand may leave more easily at a real step or island. A metal atom can also do so with one of the face's O, as at a kink, and in a further run with one halogen. Either can give etching, which may or may not be real. Where DFT's layers of a compound film's own elements, or of Al or Zn, gather into islands, atoms also pass straight between those and the solids, which can speed etching as well as growth, though a step's values are a lone adatom's. Other atoms first have to leave theirs.", "simulation": "Our own mean-field rate equations, with 15 sites a nm² and nothing fitted to measurements, ran from the clean face for up to 100 cycles. Residues can go on building up for thousands, so even a growth that isn't marked as still changing may later fall, or stop. By-products never return, one with a metal, Si or B but no C or H leaves no faster than its vapour pressure in that functional allows (where it isn't also a reactant, and the calculated solids and 100 Pa of O2 can make it up; RPBE's is often many powers of ten above the others', and can give false etching), and the face keeps its structure. In a cycle, residues stay on top and block the face, and a solid that their chemical potentials favour is only noted. The precursor was also run by itself, on the steps that all its cycles on this face share, and once more with its metal's carbides, nitrides, oxides and phosphides free to grow and one atomic layer of the film within reach. Any carbon of its own can also become graphite, with no barrier, in a third such run, and in no other. In those three its own O, and its N except on a nitride, are crowded as its other fragments are. No other solid has a surface of its own, so the model can miss the growth of an oxide that ends a real window. The cycles ended sooner only where they repeated exactly, or were very slow to integrate. Any others are marked as still changing if their deposit varied by over 5% plus 0.005 atoms a nm² in the last 30, unless they swing. A swing's mean can depend on the time steps. Bare foreign adatoms that are under 1e-20 a site name no solid, unless the face also holds islands of them, or bare carbon chains.", "crowding": "A fragment's binding weakens as in DFT's layers of it, or of one with the same two or more atoms other than H, and steeply beyond the densest, which a small cell can make too sharp for a large ligand. Any other, and NH3, is raised by the layer's spreading pressure times its van der Waals footprint, and if it's volatile by at most its binding. Any attraction in DFT's layers is left out, unless single atoms gather into islands. A gas with a calculated vapour pressure counts as volatile above 1e-4 Pa, a sharp switch that can itself start or stop the growth. Only this cycle's own layers lend their curves, so another cycle on this face may crowd the same fragment differently. A molecule that may lie on top of the layer takes almost no room, so one that evaporates slowly can pile up past a layer. A metal complex's saddle is raised as its reactants are, and any other by the mean of its two sides. There are no hydrogen bonds between unlike species, so NH3 and H2O are hindered too much. In 5678 of our rev-vdW-DF2 calculations of a fragment or a saddle in a layer of another, made after this rule was chosen, the mean rise was 0.52 eV, and 0.80 eV by this rule, whose mean error was 0.50 eV (77% of the rises' mean size). 40% of those layers were of O, CO, Cl or F, and 75% on pure metals. A full layer can jam, since a step's products need their whole size in it, which can give a false lack of growth. Growth can be very sensitive to those sizes: making one residue 7% smaller cut one cycle's a hundredfold, and giving fragments that differ only in H their own sizes, in place of one, moved some onsets by over 200 K, in several functionals alike. The model also assumes that H crowds only H, that bare metal atoms crowd only each other, that a co-reactant's own O, N, halogen, Si, B, Al or Zn species crowd only each other (but for O beside a halide or oxide precursor), and that all the rest crowd each other. In DFT's layers those groups do crowd each other. The assumption stands in for a real layer's defects and for reactions on top of it, so the groups' amounts can add up to more than a real face holds. One further run has a single group. Where a layer was calculated in two cells, and its lone fragment binds more strongly in the wider one than in the narrower, that gain is left out, as is any smaller repulsion."}, "checks_against_measurements": ["This model missed our pass mark against published processes (70% of each outcome right, and temperatures within 50 K, better than guessing their median and 75% in order). So did an earlier version, whose cases guided its changes. It ran at its own doses, on flat faces, and is fitted to no case, but wasn't built blind to any. Growth counted, self-limited or not, at any temperature that the paper tried, unless one foreign solid stayed favoured. The figures are rev-vdW-DF2's. Its new cases are too few for a pass. Of 6 processes that grew the metal, it grew it in 3, but all of those are just old cases with one more dose. In 6 that grew an oxide or a nitride, it grew no metal, but nothing else either. For 7 precursors, its temperatures of decomposition were a mean 219 K from the published ones (42% of the absolute temperature; +162 K with its sign), or 120 K (23%; +40 K) if their carbon can become graphite, against 85 K for guessing their median. Many of the published ones are only upper bounds, and one is disputed. On the old cases, which are no test of the changes, it grew the metal in 19 of the 24 that did (RPBE in 4, and rev-vdW-DF2 in 2 if every adsorbate crowds every other), and wrongly in 3 of the 11 that didn't. It was off by 78 K (16%; +58 K) in 18 lowest reported temperatures of growth, against 47 K for guessing, and by 267 K (50%; +255 K) in 8 of decomposition, or 126 K (24%; +37 K) with graphite, against 86 K. Temperatures outside 50 to 650 °C count as those ends, and without graphite 9 of the 15 precursors didn't decompose below 650 °C. Most of the processes that grew the metal burn the ligands of Ru, Rh or Ir, and none confirms the model's growth from a chloride, or of a silicide or an aluminide.", "Against the tabulated enthalpies of 26 whole reactions of 12 precursors (halides, carbonyls and RuO₄), for each molecule of precursor, the mean absolute error was 1.57 eV (47% of the mean size) in rev-vdW-DF2, 1.59 (47%) in r²SCAN+rVV10, 1.94 (57%) in optB88-vdW and 1.76 (52%) in RPBE. Every one was too far uphill in every method, so the methods' spread doesn't show this error. VASP repeated three of them in all but RPBE, and was a further 0.05 to 0.36 eV uphill (2% to 13% of the error). In rev-vdW-DF2, 93 differences between them of over 0.3 eV (5.1 on average) were 15% off, and 95% had the right sign. So rev-vdW-DF2 missed our pass mark (0.5 eV and 15%). For 3 that burn two precursors' ligands, the mean absolute error was 5.53 eV (8.9% of the mean size) in rev-vdW-DF2, 4.46 (7.1%) in r²SCAN+rVV10, 5.67 (9.1%) in optB88-vdW and 4.88 (7.8%) in RPBE. So rev-vdW-DF2 missed our pass mark (the same).", "Against 15 barriers of small molecules on Ru, Rh, Ir and NiAl, derived from measurements (three are those of functionals that match molecular beams, one of them RPBE), the mean absolute error was 0.41 eV (46% of the mean size) in rev-vdW-DF2, 0.50 (55%) in r²SCAN+rVV10, 0.35 (39%) in optB88-vdW and 0.16 (18%) in RPBE. On average rev-vdW-DF2 put the 7 from the gas 0.56 eV (77%) too low, the 5 splittings on the surface 0.29 eV (31%) too low and the 3 recombinations 0.28 eV (22%) too high. In rev-vdW-DF2, 29 differences between them of over 0.2 eV (0.87 on average) were 58% off, and 86% had the right sign. So rev-vdW-DF2 missed our pass mark (0.2 eV and 25%, with differences under 50% off and 85% right in sign). RPBE met it. Trends between faces are barely tested. No measured case had a halogen, a precursor or a large ligand, or was on Mo or a silicide.", "Against 9 binding energies of H, O and small molecules on Ru, Rh and Ir, derived from measurements, the mean absolute error was 0.33 eV (29% of the mean size) in rev-vdW-DF2, 0.49 (43%) in r²SCAN+rVV10, 0.33 (29%) in optB88-vdW and 0.29 (25%) in RPBE. In rev-vdW-DF2, all of them were too strong. RPBE's error is mostly that of NH₃ and two alkanes, which it binds too weakly or not at all. In rev-vdW-DF2, 7 differences between them of over 0.2 eV (0.61 on average) were 25% off, and 100% had the right sign. So rev-vdW-DF2 missed our pass mark (0.2 eV and 25%, with differences under 50% off and 85% right in sign). Trends between faces are barely tested. No measured case had a halogen, a precursor or a large ligand, or was on Mo or a compound."], "this_network": {"fragments": 70, "steps": {"with a saddle": 99, "with an estimated top": 3}, "layers": 12}, "how_steps_are_given": "Each functional's list is the reaction energy and the barrier (electronic, in eV), and log10 of the rate constant per second at 200, 300 and 400 °C. All are for the bare face, and count from reactants that lie apart, so crowding changes them. A rate is the constant times each reactant's coverage, and a landing's is for one site at its dose's pressure. The bonds and the prefactor are rev-vdW-DF2's, and the prefactor goes with the electronic barrier at 300 °C. The lists of fastest steps rank only scissions, chosen transfers and desorption, and not additions or most other reverse steps, which may be faster.", "cycle": {"simulation": "rev-vdW-DF2's at 400 °C", "outcome": "no growth of Mo, with solid C favoured", "route": "A closed route for one unit of film, which doesn't run at any useful rate. It's pieced together from the commonest steps in any of that simulation's cycles, with a preference for taking up a co-reactant and for ordinary by-products.", "net": {"reaction": "Mo(N(CH3)2)4(g) + 2 chd(g) → Mo(s) + 2 cyclo[CH2CH2CH2CH2CHCH](g) + 4 CH3NCH2(g)", "electronic energy, and free energy at 200, 300 and 400 °C with each gas at 1 bar, in eV": {"rev-vdW-DF2": [0.58, -1.81, -2.26, -2.71], "r²SCAN+rVV10": [0.75, -1.64, -2.09, -2.54], "optB88-vdW": [0.78, -1.61, -2.06, -2.51], "RPBE": [-0.13, -2.52, -2.98, -3.43]}, "agreement": "The functionals agree on the sign at 300 °C, where they differ by up to 0.92 eV, or 39% of its mean size.", "by_other_methods": {"about": "Enthalpy at 298 K, partly from measurement. The gases and the solid's free atoms are in each method, in Gaussians, with rev-vdW-DF2's vibrations. The atoms condense by their elements' measured enthalpies of sublimation (CRC Handbook, 2000), and a compound forms from its elements in rev-vdW-DF2. It has no spin–orbit coupling, whose lowering of a heavy atom would put deposition further downhill. No rate or simulation uses it. Against the tabulated enthalpies of 12 reductions of gaseous halides and oxides by H₂, the mean absolute error was 0.46 eV (20% of the mean size) in ωB97M-V, 0.55 (23%) in ωB97M(2) and 0.35 (15%) in CCSD(T). So ωB97M-V missed our pass mark (0.5 eV and 15%). On the 26 reactions by which the slabs' methods were checked, the mean absolute error was 0.72 eV (21% of the mean size) in ωB97M-V, 0.85 (25%) in ωB97M(2) and 0.32 (9.4%) in CCSD(T). On the 3 that burn ligands, the mean absolute error was 1.68 eV (2.7% of the mean size) in ωB97M-V, 1.68 (2.7%) in ωB97M(2) and 0.32 (2.1%) in CCSD(T) (on the 1 that gave a value). No scored case had Rh or Ir.", "enthalpy_at_25_°C_eV": {"CCSD(T)": -0.4, "ωB97M-V": -0.6, "ωB97M(2)": -0.16}}}, "doses": [{"dose": "Mo(N(CH3)2)4", "sum": "Mo(N(CH3)2)4(g) → Mo(s) + 4 CH3NCH2(g) + 4 H*", "steps": [{"step": "Mo(N(CH3)2)4(g) → Mo(N(CH3)2)4*", "rev-vdW-DF2": [-4.01, 0.0, 3.7, 3.6, 3.6], "r²SCAN+rVV10": [-4.4, 0.0, 3.7, 3.6, 3.6], "optB88-vdW": [-3.98, 0.0, 3.7, 3.6, 3.6], "RPBE": [-0.48, 0.0, -0.5, -1.3, -1.8]}, {"step": "Mo(N(CH3)2)4* → Mo(N(CH3)2)3* + N(CH3)2*", "rev-vdW-DF2": [-1.55, 0.05, 12.4, 12.5, 12.6], "r²SCAN+rVV10": [-1.57, 0.05, 12.4, 12.5, 12.5], "optB88-vdW": [-1.57, 0.04, 12.5, 12.6, 12.6], "RPBE": [-2.1, 0.0, 13.0, 13.1, 13.1], "bonds_at_the_saddle": "Mo–N 2.77 Å", "log10_prefactor": 12.9}, {"step": "Mo(N(CH3)2)3* → Mo(N(CH3)2)2* + N(CH3)2*", "rev-vdW-DF2": [-0.82, 0.54, 7.4, 8.4, 9.0], "r²SCAN+rVV10": [-0.87, 0.54, 7.3, 8.3, 9.0], "optB88-vdW": [-0.78, 0.54, 7.3, 8.3, 9.0], "RPBE": [-0.64, 0.5, 7.8, 8.7, 9.3], "bonds_at_the_saddle": "Mo–N 2.90 Å", "log10_prefactor": 13.1}, {"step": "Mo(N(CH3)2)2* → Mo(CH3NCH2)(N(CH3)2)* + H*", "rev-vdW-DF2": [-0.77, 0.82, 5.5, 6.7, 7.5], "r²SCAN+rVV10": [-0.88, 0.84, 5.3, 6.5, 7.4], "optB88-vdW": [-0.64, 0.95, 4.1, 5.6, 6.6], "RPBE": [-0.55, 1.03, 3.3, 4.9, 6.0], "bonds_at_the_saddle": "C–H 1.37 Å", "log10_prefactor": 13.9}, {"step": "Mo(CH3NCH2)(N(CH3)2)* → Mo(N(CH3)2)* + CH3NCH2*", "rev-vdW-DF2": [0.54, 0.98, 2.6, 4.5, 5.8], "r²SCAN+rVV10": [0.56, 1.04, 2.1, 4.0, 5.3], "optB88-vdW": [0.53, 0.95, 2.9, 4.7, 6.0], "RPBE": [0.47, 0.94, 3.2, 4.9, 6.1], "bonds_at_the_saddle": "Mo–N 2.92 Å", "log10_prefactor": 13.1}, {"step": "Mo(N(CH3)2)* → Mo* + N(CH3)2*", "rev-vdW-DF2": [-0.13, 0.48, 7.9, 8.7, 9.4], "r²SCAN+rVV10": [-0.15, 0.46, 8.1, 9.0, 9.5], "optB88-vdW": [-0.12, 0.48, 7.9, 8.7, 9.3], "RPBE": [-0.07, 0.55, 7.1, 8.1, 8.8], "bonds_at_the_saddle": "Mo–N 2.54 Å", "log10_prefactor": 13.0}, {"step": "N(CH3)2* → CH3NCH2* + H*", "times": "3", "rev-vdW-DF2": [-0.8, 0.67, 7.1, 8.1, 8.8], "r²SCAN+rVV10": [-0.91, 0.65, 7.3, 8.3, 8.9], "optB88-vdW": [-0.7, 0.78, 5.9, 7.1, 8.0], "RPBE": [-0.68, 0.76, 6.1, 7.3, 8.1], "bonds_at_the_saddle": "C–H 1.40 Å", "log10_prefactor": 14.0}, {"step": "CH3NCH2* → CH3NCH2(g)", "times": "4", "rev-vdW-DF2": [2.67, 2.67, -10.3, -5.4, -2.0], "r²SCAN+rVV10": [2.92, 2.92, -13.1, -7.7, -4.0], "optB88-vdW": [2.59, 2.59, -9.5, -4.8, -1.5], "RPBE": [1.6, 1.6, 1.0, 3.9, 5.9], "log10_prefactor": 18.0}, {"step": "Mo* → Mo(s)", "reaction_energy_eV": {"rev-vdW-DF2": -1.12, "r²SCAN+rVV10": -1.18, "optB88-vdW": -1.03, "RPBE": -0.99}}]}, {"dose": "chd", "sum": "2 chd(g) + 4 H* → 2 cyclo[CH2CH2CH2CH2CHCH](g)", "steps": [{"step": "chd(g) → chd*", "times": "2", "rev-vdW-DF2": [-2.67, 0.0, 5.0, 4.9, 4.9], "r²SCAN+rVV10": [-3.04, 0.0, 5.0, 4.9, 4.9], "optB88-vdW": [-2.45, 0.0, 5.0, 4.9, 4.9], "RPBE": [-1.0, 0.0, 5.0, 4.9, 4.9]}, {"step": "chd* + H* → cyclo[CH2CH2CH2CHCHCH]*", "times": "2", "rev-vdW-DF2": [0.47, 0.78, 4.4, 5.9, 7.0], "r²SCAN+rVV10": [0.57, 0.9, 3.1, 4.9, 6.1], "optB88-vdW": [0.38, 0.76, 4.6, 6.1, 7.1], "RPBE": [0.27, 0.71, 5.1, 6.5, 7.5], "bonds_at_the_saddle": "C–H 1.50 Å", "log10_prefactor": 12.8}, {"step": "cyclo[CH2CH2CH2CHCHCH]* + H* → cyclo[CH2CH2CH2CH2CHCH]*", "times": "2", "rev-vdW-DF2": [0.54, 0.75, 4.8, 6.3, 7.3], "r²SCAN+rVV10": [0.61, 0.85, 3.8, 5.4, 6.6], "optB88-vdW": [0.49, 0.73, 5.0, 6.4, 7.5], "RPBE": [0.31, 0.63, 6.1, 7.4, 8.2], "bonds_at_the_saddle": "C–H 1.55 Å", "log10_prefactor": 12.9}, {"step": "cyclo[CH2CH2CH2CH2CHCH]* → cyclo[CH2CH2CH2CH2CHCH](g)", "times": "2", "rev-vdW-DF2": [1.74, 1.74, -1.2, 2.1, 4.3], "r²SCAN+rVV10": [2.01, 2.01, -4.1, -0.3, 2.4], "optB88-vdW": [1.63, 1.63, 0.0, 3.1, 5.2], "RPBE": [0.34, 0.34, 13.0, 13.1, 13.1], "log10_prefactor": 17.4}]}]}, "competing_reactions": {"fastest_steps_of_each_reactant_and_ligand": {"Mo(N(CH3)2)4*": [{"step": "Mo(N(CH3)2)4* → Mo(N(CH3)2)3* + N(CH3)2*", "values": "as above"}, {"step": "Mo(N(CH3)2)4* → Mo(CH3NCH2)(N(CH3)2)3* + H*", "rev-vdW-DF2": [-1.2, 0.39, 10.0, 10.6, 10.9], "r²SCAN+rVV10": [-1.3, 0.44, 9.6, 10.2, 10.6], "optB88-vdW": [-1.07, 0.45, 9.4, 10.0, 10.5], "RPBE": [-1.12, 0.21, 11.9, 12.1, 12.3], "bonds_at_the_saddle": "C–H 1.51 Å", "log10_prefactor": 14.0}, {"step": "Mo(N(CH3)2)4* + H* → Mo(N(CH3)2)3* + HN(CH3)2*", "rev-vdW-DF2": [-0.8, 1.39, -1.6, 1.0, 2.8], "r²SCAN+rVV10": [-0.75, 1.47, -2.4, 0.3, 2.2], "optB88-vdW": [-0.86, 1.42, -2.0, 0.6, 2.5], "RPBE": [-1.62, 1.33, -1.0, 1.5, 3.2], "bonds_at_the_saddle": "Mo–N 2.28 Å, N–H 1.35 Å", "log10_prefactor": 13.2}, {"step": "Mo(N(CH3)2)4* → Mo(N(CH3)2)4(g)", "rev-vdW-DF2": [4.01, 4.01, -20.4, -13.1, -7.9], "r²SCAN+rVV10": [4.4, 4.4, -24.6, -16.5, -10.9], "optB88-vdW": [3.98, 3.98, -20.1, -12.8, -7.7], "RPBE": [0.48, 0.48, 13.0, 13.1, 13.1], "log10_prefactor": 22.2}], "chd*": [{"step": "chd* → cyclo[CH2CHCHCHCHCH]* + H*", "rev-vdW-DF2": [-0.6, 0.24, 11.7, 12.0, 12.2], "r²SCAN+rVV10": [-0.64, 0.27, 11.3, 11.7, 11.9], "optB88-vdW": [-0.58, 0.27, 11.3, 11.7, 11.9], "RPBE": [-0.53, 0.29, 11.2, 11.5, 11.8], "bonds_at_the_saddle": "C–H 1.52 Å", "log10_prefactor": 14.1}, {"step": "chd* → chd(g)", "rev-vdW-DF2": [2.67, 2.67, -10.8, -5.8, -2.3], "r²SCAN+rVV10": [3.04, 3.04, -14.8, -9.1, -5.1], "optB88-vdW": [2.45, 2.45, -8.4, -3.8, -0.6], "RPBE": [1.0, 1.0, 7.0, 8.9, 10.2], "log10_prefactor": 17.7}], "N(CH3)2*": [{"step": "N(CH3)2* → CH3NCH2* + H*", "values": "as above"}]}, "the_precursor_alone": {"about": "One dose and purge of the precursor on the clean face at 400 °C, in rev-vdW-DF2's simulation.", "gases_given_off_less_taken_up_per_nm2": {"H2(g)": 12, "Mo(N(CH3)2)4(g)": -1.0, "N2(g)": 0.11}, "left_on_each_nm2": {"N*": 3.9, "C2*": 3.8, "C*": 0.65}, "one_of_its_routes": "Mo(N(CH3)2)4(g) → Mo(s) + 12 H2(g) + 4 C2* + 4 N*", "steps": [{"step": "Mo(N(CH3)2)4(g) → Mo(N(CH3)2)4*", "values": "as above"}, {"step": "Mo(N(CH3)2)4* → Mo(N(CH3)2)3* + N(CH3)2*", "values": "as above"}, {"step": "Mo(N(CH3)2)3* → Mo(N(CH3)2)2* + N(CH3)2*", "values": "as above"}, {"step": "Mo(N(CH3)2)2* → Mo(CH3NCH2)(N(CH3)2)* + H*", "values": "as above"}, {"step": "Mo(CH3NCH2)(N(CH3)2)* → Mo(N(CH3)2)* + CH3NCH2*", "values": "as above"}, {"step": "Mo(N(CH3)2)* → Mo* + N(CH3)2*", "values": "as above"}, {"step": "N(CH3)2* → CH3NCH2* + H*", "times": "3", "values": "as above"}, {"step": "CH3NCH2* → CH3NCH* + H*", "times": "4", "rev-vdW-DF2": [-0.65, 0.35, 10.7, 11.2, 11.5], "r²SCAN+rVV10": [-0.75, 0.35, 10.7, 11.2, 11.5], "optB88-vdW": [-0.62, 0.38, 10.4, 10.9, 11.3], "RPBE": [-0.59, 0.38, 10.4, 10.9, 11.3], "bonds_at_the_saddle": "C–H 1.55 Å", "log10_prefactor": 14.3}, {"step": "CH3NCH* → CH3N* + CH*", "times": "4", "rev-vdW-DF2": [-1.0, 0.79, 5.2, 6.6, 7.6], "r²SCAN+rVV10": [-1.09, 0.85, 4.6, 6.1, 7.2], "optB88-vdW": [-1.04, 0.75, 5.6, 7.0, 7.9], "RPBE": [-1.05, 0.79, 5.2, 6.6, 7.6], "bonds_at_the_saddle": "C–N 1.96 Å", "log10_prefactor": 13.5}, {"step": "CH3N* → CH2N* + H*", "times": "4", "rev-vdW-DF2": [-0.17, 0.48, 8.4, 9.0, 9.5], "r²SCAN+rVV10": [-0.22, 0.47, 8.4, 9.0, 9.5], "optB88-vdW": [-0.12, 0.54, 7.6, 8.4, 9.0], "RPBE": [-0.05, 0.58, 7.2, 8.1, 8.7], "bonds_at_the_saddle": "C–H 1.56 Å", "log10_prefactor": 13.2}, {"step": "CH2N* → HCN* + H*", "times": "4", "rev-vdW-DF2": [-0.71, 0.38, 10.4, 10.9, 11.2], "r²SCAN+rVV10": [-0.86, 0.31, 11.2, 11.5, 11.8], "optB88-vdW": [-0.62, 0.48, 9.3, 10.0, 10.5], "RPBE": [-0.59, 0.49, 9.3, 9.9, 10.4], "bonds_at_the_saddle": "C–H 1.35 Å", "log10_prefactor": 14.2}, {"step": "HCN* → CN* + H*", "times": "4", "rev-vdW-DF2": [-0.12, 1.12, 2.9, 4.8, 6.1], "r²SCAN+rVV10": [-0.18, 1.14, 2.7, 4.6, 5.9], "optB88-vdW": [-0.11, 1.14, 2.7, 4.6, 5.9], "RPBE": [-0.08, 1.16, 2.5, 4.4, 5.8], "bonds_at_the_saddle": "C–H 1.65 Å", "log10_prefactor": 14.6}, {"step": "CN* → C* + N*", "times": "4", "rev-vdW-DF2": [-0.51, 1.45, -1.8, 0.8, 2.7], "r²SCAN+rVV10": [-0.58, 1.51, -2.5, 0.3, 2.2], "optB88-vdW": [-0.52, 1.43, -1.6, 1.0, 2.8], "RPBE": [-0.43, 1.41, -1.4, 1.2, 3.0], "bonds_at_the_saddle": "C–N 1.88 Å", "log10_prefactor": 13.6}, {"step": "CH* → C* + H*", "times": "4", "rev-vdW-DF2": [-0.01, 1.11, 2.3, 4.2, 5.5], "r²SCAN+rVV10": [-0.03, 1.18, 1.5, 3.5, 4.9], "optB88-vdW": [0.04, 1.17, 1.6, 3.6, 5.0], "RPBE": [0.16, 1.24, 0.9, 3.0, 4.5], "bonds_at_the_saddle": "C–H 1.53 Å", "log10_prefactor": 13.9}, {"step": "2 C* → C2*", "times": "4", "rev-vdW-DF2": [-0.13, 1.65, -4.3, -1.3, 0.9], "r²SCAN+rVV10": [-0.1, 1.72, -5.0, -1.9, 0.4], "optB88-vdW": [-0.21, 1.57, -3.5, -0.6, 1.4], "RPBE": [-0.35, 1.39, -1.5, 1.1, 2.8], "bonds_at_the_saddle": "C–C 2.06 Å", "log10_prefactor": 13.2}, {"step": "2 H* → H2*, with no saddle by assumption", "times": "12", "note": "Many starts of H2* fell apart as they relaxed on the learned potential PET-MAD, so the simulation lets it split and rejoin with no saddle, beside any path that has one. DFT didn't test that.", "reaction_energy_eV": {"rev-vdW-DF2": 1.01, "r²SCAN+rVV10": 1.13, "optB88-vdW": 0.99, "RPBE": 0.95}}, {"step": "H2* → H2(g)", "times": "12", "rev-vdW-DF2": [0.4, 0.4, 10.5, 11.1, 11.6], "r²SCAN+rVV10": [0.49, 0.49, 9.5, 10.3, 10.9], "optB88-vdW": [0.35, 0.35, 11.0, 11.6, 11.9], "RPBE": [0.21, 0.21, 12.6, 12.8, 13.0], "log10_prefactor": 14.7}, {"step": "Mo* → Mo(s)", "values": "as above"}]}, "by_thermodynamics": {"about": "Each reactant's most favourable overall reaction by itself or with the film, whatever its rate, among the calculated solids and this network's gases, by rev-vdW-DF2's free energy at 300 °C.", "Mo(N(CH3)2)4": {"reaction": "23 Mo(s) + Mo(N(CH3)2)4(g) → 8 Mo2C(s) + 4 Mo2N(s) + 12 H2(g)", "electronic energy, and free energy at 200, 300 and 400 °C with each gas at 1 bar, in eV": {"rev-vdW-DF2": [-6.61, -15.47, -16.73, -18.03], "r²SCAN+rVV10": [-4.98, -13.84, -15.09, -16.4], "optB88-vdW": [-6.14, -14.99, -16.25, -17.55], "RPBE": [-2.38, -11.24, -12.49, -13.79]}, "agreement": "The functionals agree on the sign at 300 °C, where they differ by up to 4.24 eV, or 28% of its mean size."}, "chd": {"reaction": "12 Mo(s) + chd(g) → 6 Mo2C(s) + 4 H2(g)", "electronic energy, and free energy at 200, 300 and 400 °C with each gas at 1 bar, in eV": {"rev-vdW-DF2": [-3.73, -6.25, -6.57, -6.91], "r²SCAN+rVV10": [-3.1, -5.63, -5.95, -6.29], "optB88-vdW": [-3.42, -5.94, -6.26, -6.61], "RPBE": [-1.94, -4.47, -4.79, -5.13]}, "agreement": "The functionals agree on the sign at 300 °C, where they differ by up to 1.78 eV, or 30% of its mean size."}}, "decomposition_in_the_gas": {"method": "Single points in Gaussian bases in our DFT code, on PBE0-D3(BJ) structures, for the single steps that a search with the learned potential OrbMol-v2 found likeliest. Saddles have transition-state theory's rates, and bonds that break without one a ceiling, from rejoining at every collision. The rates are for 10 Pa of the vapour in 100 Pa of N2, and are forward ones alone, so less is lost where the products rejoin. Surfaces, chains and routes of several steps aren't counted, and can be far faster. Against 5 measured rates of silanes' and aluminium alkyls' eliminations at high pressure, the rates were off by a mean factor of 18.1 in ωB97M-V, 19.8 in PBE0-D3(BJ) and 86.0 in r²SCAN-D4. As free-energy barriers, in ωB97M-V, 8 differences between them of over 0.2 eV (0.68 on average) were 29% off, and 100% had the right sign. So ωB97M-V missed our pass mark (tenfold, with differences under 50% off and 85% right in sign). No transition metal's rate was checked, nor the slowing at low pressure. These rates aren't in the simulation.", "Mo(N(CH3)2)4": {"fastest_at_400_°C": "Mo(N(CH3)2)4 → Mo(N(CH3)2)3(CH3N) + CH3", "log10 of a ceiling on the calculated channels' forward rate per second at 200, 300 and 400 °C": {"ωB97M-V": [-1.0, 2.5, 5.1], "PBE0-D3(BJ)": [0.7, 4.1, 6.2], "r²SCAN-D4": [4.8, 6.6, 6.8], "ωB97M(2)": [0.7, 4.1, 6.2]}}, "chd": {"fastest_at_400_°C": "chd → cyclo[CH2CHCHCHCHCH] + H", "doubts": ["A molecule with a ring or a multiple bond often falls apart fastest by a shift of hydrogen, a retro-ene step or its ring's opening, which the total lacks."], "log10 of a ceiling on the calculated channels' forward rate per second at 200, 300 and 400 °C": {"ωB97M-V": [-17.9, -11.9, -7.6], "PBE0-D3(BJ)": [-15.8, -10.2, -6.2], "r²SCAN-D4": [-14.8, -9.3, -5.4], "ωB97M(2)": [-18.4, -12.3, -7.9], "CCSD(T)": [-18.5, -12.3, -8.0]}}}}, "simulated_growth": {"about": "Simulated every 25 °C. Growth is the metal's atoms a nm² in the last cycle, and counts from 0.15. It's unlimited, as in chemical vapour deposition, if it's over 30 or if a dose of the precursor by itself still deposits over a quarter as much after 200 to 1,900 s of it, on the shared steps, which lack any traps or routes that this cycle's add. That deposit may then still be changing, by tenfold or more. What one reactant deposits otherwise is named at about that share, and etching is a net loss of the metal. Such rates assume an endless supply of gas. Self-limited growth needn't be saturated, since the cycle may clear the residues that stop a reactant by itself. A window is where growth is self-limited, the metal's share of the deposit is within 9 at.% of the film's, the precursor doesn't go on depositing with its residues, and no foreign solid is named. One is named only if it's favoured at the end of every dose (in unlimited growth, of the precursor's), among the elements and the incomplete set of compounds, nearly all binary, that were calculated. The face also has to hold over one atom a nm² of each of its foreign elements, even if only in whole ligands, so a solid may be favoured within a window too. Of several, the one that gains most for each of its atoms is named, though another may be more stable. Where the cycles swing, and no solid passes that test in all of them, one that passes it in over half of them is named. All four functionals put every checked deposition from a halide, a carbonyl or RuO4 too far uphill, by about half of its enthalpy's mean size, so a lack of growth, or etching, may be false even where they agree.", "doubt": "The precursor's carbon has no sink in the model's main runs, so any that stays shuts the face, and limits the growth by assumption. A lack of deposition by the precursor alone, or a window's upper end, is therefore no sign that it's stable. In the other limit, if its carbon can also become graphite with no barrier, which may be too easy, the precursor alone first goes on depositing at 525 °C in rev-vdW-DF2. Only bare C atoms and chains become graphite, so any other fragments can jam the face, and delay that by over 100 K.", "rev-vdW-DF2": {"outcomes": {"50 to 650 °C": "no growth of Mo, with solid C favoured"}, "°C": [100, 150, 200, 250, 300, 350, 400], "Mo in a cycle": [0, 0, 0, 0, 0, 0, 0], "Mo from the precursor alone, with no sink for its carbon": [0, 0, 0, 0, 0, 0, 0], "Mo from the precursor alone, if its residues can form solids, and its carbon graphite, with no barrier": [0.0064, 0, 0, 0, 0, 0, 0], "C left in broken ligands by its first dose": [9.6, 9.5, 8.9, 8.9, 8.8, 8.6, 8.3], "at_400_°C_where_the_cycles_give_no_growth": {"left_on_each_nm2": {"C2*": 4.5, "N*": 2.4, "C*": 0.86}, "most_limiting_step": "The face is still slowly filling with C, of which the doses remove less than they bring."}}, "r²SCAN+rVV10": {"outcomes": {"50 °C": "no growth of Mo, with solid MoC favoured", "75 to 650 °C": "no growth of Mo, with solid C favoured"}, "°C": [100, 150, 200, 250, 300, 350, 400], "Mo in a cycle": [0, 0, 0, 0, 0, 0, 0], "Mo from the precursor alone, with no sink for its carbon": [0, 0, 0, 0, 0, 0, 0], "Mo from the precursor alone, if its residues can form solids, and its carbon graphite, with no barrier": [0, 0, 0, 0, 0, 0, 0], "C left in broken ligands by its first dose": [8.2, 11, 9.1, 8.9, 8.9, 8.8, 8.7], "at_400_°C_where_the_cycles_give_no_growth": {"left_on_each_nm2": {"C2*": 4.0, "N*": 3.2, "C*": 0.35}, "most_limiting_step": "The face is still slowly filling with C, of which the doses remove less than they bring."}}, "optB88-vdW": {"outcomes": {"50 to 650 °C": "no growth of Mo, with solid C favoured"}, "°C": [100, 150, 200, 250, 300, 350, 400], "Mo in a cycle": [0, 0, 0, 0, 0, 0, 0], "Mo from the precursor alone, with no sink for its carbon": [0, 0, 0, 0, 0, 0, 0], "Mo from the precursor alone, if its residues can form solids, and its carbon graphite, with no barrier": [0.027, 0, 0, 0, 0, 0, 0], "where_the_layer_swings_from_cycle_to_cycle_so_that_the_last_ones'_mean_is_given": "100 °C", "C left in broken ligands by its first dose": [10, 9.2, 8.9, 8.9, 8.8, 8.6, 8.1], "at_400_°C_where_the_cycles_give_no_growth": {"left_on_each_nm2": {"C2*": 3.8, "N*": 3.0, "C*": 1.1}, "most_limiting_step": "The face is still slowly filling with C, of which the doses remove less than they bring."}}, "RPBE": {"outcomes": {"50 to 650 °C": "no growth of Mo, with solid Mo2C favoured"}, "°C": [100, 150, 200, 250, 300, 350, 400], "Mo in a cycle": [0, 0, 0, 0, 0, 0, 0], "Mo from the precursor alone, with no sink for its carbon": [0, 0, 0, 0, 0, 0, 0], "Mo from the precursor alone, if its residues can form solids, and its carbon graphite, with no barrier": [0, 0, 0, 0, 0, 0, 0], "C left in broken ligands by its first dose": [2.9, 2.5, 2.5, 2.6, 2.0, 1.5, 1.1], "at_400_°C_where_the_cycles_give_no_growth": {"left_on_each_nm2": {"C2*": 3.2, "N*": 0.59, "C*": 0.33}, "most_limiting_step": "The face is still slowly filling with C and N, of which the doses remove less than they bring."}}, "rev-vdW-DF2, if every adsorbate crowds every other": {"50 to 75 °C": "no growth of Mo, with solid MoC favoured", "100 to 350 °C": "no growth of Mo, with solid C favoured", "375 to 525 °C": "no growth of Mo, with solid MoC favoured", "550 to 650 °C": "no growth of Mo, with solid C favoured"}}, "one_simulated_cycle": {"about": "Cycle 100 of rev-vdW-DF2's simulation at 400 °C, on each nm². Only the largest amounts are given.", "doses": [{"dose": "Mo(N(CH3)2)4", "gases_given_off_less_taken_up": {}, "left_after_its_purge": {"C2*": 4.4, "N*": 2.4, "C*": 0.86}}, {"dose": "chd", "gases_given_off_less_taken_up": {"H2(g)": 5300, "chd(g)": -5300, "C6H6(g)": 5300}, "left_after_its_purge": {"C2*": 4.5, "N*": 2.4, "C*": 0.86}}], "atoms_still_piling_up_in_each_cycle": {"C": 0.014}}, "simulated_window_up_to_400_°C": {"rev-vdW-DF2": "none", "r²SCAN+rVV10": "none", "optB88-vdW": "none", "RPBE": "none", "agreement": "No functional has one.", "rev-vdW-DF2, if every adsorbate crowds every other": "none"}}